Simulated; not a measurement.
{"formula": "Rb2Ag2F7", "space_group": "P-1", "property": "relaxed structure and formation energy", "method": {"name": "r²SCAN", "program": "dft", "known_error": "On oxides and halides in our tests, it missed measured formation enthalpies by 0.07 eV per atom and volumes by 1% on average. Its competing phases and elements may have used any of our builds. Put on one zero, their energies agreed within 0.13 meV per atom in nine of ten, but about one magnetic run in fifty ended in another state."}, "notes": ["A learned potential took the relaxation's first steps, and DFT finished it. No distortion of lower symmetry was looked for, except any that an order of spins or orbitals brings, so the crystal may be unstable against one.", "The hull is built from a list of measured and predicted phases of these elements, in the same method. Most of those were relaxed by a learned potential and then loosely by DFT, which in a few left the potential's cell as it was.", "In our tests the cohesive energies of 22 transition metals missed by 0.4 eV per atom on average, and a compound carries its elements' errors in proportion.", "A label such as F1 counts that element's sites, in the structure's order.", "The formation energy is relative to bcc Rb, fcc Ag and F₂ molecules.", "Our list of phases has no other structure of this formula, so none was compared.", "Its gap is called direct or indirect in the zone of the magnetic cell, which is twice as large as the crystal's primitive cell and folds its bands.", "r²SCAN can choose the wrong magnetic order, or give one to a crystal that really has none."], "caution": "Some of these results are doubtful; see the notes after them.", "values": {"formation_energy_eV_per_atom": -1.909, "energy_above_hull_meV_per_atom": 78, "cohesive_energy_eV_per_atom": 3.13, "band_gap_eV": 0.67, "gap_is_direct": false, "least_direct_gap_eV": 0.71, "density_g_per_cm3": 3.83, "volume_Å3_per_atom": 20.48, "magnetic_order": "antiferromagnetic", "kind_of_order_is_decided_in_this_method": false, "net_moment_μB_per_formula_unit": 0.0, "dimensions_of_bonding": 3, "is_polar": false, "nearest_neighbours_Å": {"Ag–F": 1.97, "Rb–F": 2.8}, "neighbours": {"Rb": "8 F at 2.80 to 3.11 Å", "Ag": "5 F (4 at 1.97 to 2.02 and 1 at 2.61 Å)", "F1": "2 Ag at 2.02 Å (180° apart)", "F2": "1 Ag at 1.99 Å and 3 Rb (1 at 2.89, 1 at 2.99 and 1 at 3.00 Å)", "F3": "2 Ag at 1.98 and 2.61 Å and 2 Rb at 2.82 and 2.86 Å", "F4": "1 Ag at 1.97 Å and 3 Rb (1 at 2.80, 1 at 2.90 and 1 at 3.11 Å)"}, "shortest_distances_of_other_pairs_Å": {"Ag–Ag": 3.41, "Rb–Ag": 3.61}, "lowest_mixture_of_other_formulas": [{"formula": "RbAgF4", "space_group": "P2_1/c", "share_of_atoms": 0.545, "formation_energy_eV_per_atom": -1.921, "structure_is_by_analogy": true}, {"formula": "RbAgF3", "space_group": "I4/mcm", "share_of_atoms": 0.455, "formation_energy_eV_per_atom": -2.067, "structure_is_from": "the Materials Project"}], "energy_above_that_mixture_meV_per_atom": 78}, "structure": {"cell": {"a": 5.705, "b": 5.456, "c": 7.585, "alpha": 87.67, "beta": 72.77, "gamma": 88.51}, "sites": [["Rb", "2i", 0.4032, 0.3053, 0.311], ["Ag", "2i", 0.073, 0.2977, 0.8255], ["F", "1a", 0, 0, 0], ["F", "2i", 0.1252, 0.5803, 0.6448], ["F", "2i", 0.2478, 0.5627, 0.0343], ["F", "2i", 0.3981, 0.1692, 0.6853]], "relaxed_in": "r²SCAN", "before_relaxation": {"source": "a calculated one from the Alexandria database", "space_group": "P-1", "cell": {"a": 5.718, "b": 5.819, "c": 7.689, "alpha": 86.61, "beta": 73.4, "gamma": 86.66}, "sites": [["Rb", "2i", 0.4085, 0.3041, 0.3096], ["Ag", "2i", 0.0759, 0.2896, 0.8281], ["F", "1a", 0, 0, 0], ["F", "2i", 0.1308, 0.5603, 0.6445], ["F", "2i", 0.2452, 0.5631, 0.0341], ["F", "2i", 0.3992, 0.1518, 0.6864]]}}, "notes_on_the_results": {"notes": ["Through its 5 F, Ag shares an edge with 1 Ag, and a corner with 1 Ag (Ag–F–Ag 180°). That count leaves out Rb.", "The magnetic order is undecided, since the lowest states are too close to rank with confidence.", "The gap depends on the order: in r²SCAN and on the same k-points, another state, with a net moment of 1.0 μB per formula unit, has a gap that is 0.11 eV narrower.", "Where a spin is spread over several atoms, as here, the gap in r²SCAN was typically about half of HSE06's in our tests."]}, "run_times": {"relaxation_and_ground_state": ["The learned potential PET-MAD, first guess at the structure, which DFT may not use (11 atoms): 15 s on 4 vCPUs (AMD EPYC).", "r²SCAN single point, 2 runs (11 atoms): 20 s (90 k-points, light settings) and 21 s (48 k-points, spin-polarised) on 4 vCPUs (Intel Xeon).", "r²SCAN single point, 24 runs (spin-polarised): from 5 s (11 atoms, 120 k-points, light settings) to 40 s (11 atoms, 196 k-points) on 16 vCPUs, summing to 6.9 min.", "r²SCAN relaxation (11 atoms, 90 k-points, spin-polarised, 7 steps): 13 s on 16 vCPUs (AMD EPYC).", "r²SCAN single point with band energies, 2 runs (22 atoms, 96 k-points, spin-polarised): 54 s (bands at 67 k-points) and 75 s (bands at 154 k-points) on 16 vCPUs (Intel Xeon).", "Together these used 2.5 vCPU-hours."]}}